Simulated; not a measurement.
{"formula": "GaAl2Sb3", "space_group": "Cc", "property": "electronic permittivity and Born charges", "method": {"name": "HSE06 perturbation theory, with the ions held, on the structure from r²SCAN+rVV10", "program": "dft", "known_error": "In our tests of HSE06 on 19 crystals without moments, the electronic permittivity was typically 2% from the measured one, and at worst 35% too low."}, "notes": ["Those differ slightly, which adds to the error of any difference between the runs, and can by itself fail a check.", "The indices and the reflectance, at normal incidence, hold well below the gap and above the vibrations, and the polarisability is by Clausius and Mossotti's relation. A single permittivity is a mean over directions, and the single index and the reflectance follow from the mean electronic permittivity. The principal indices are listed lowest first, and the birefringence is their spread.", "Tensors have x along a and y in the plane of a and b, and a Born tensor is that of the atom at its site's listed position, with a row for each direction of the field. An element's sites are numbered in the structure's order.", "The structure's stability wasn't tested in HSE06.", "The values leave out spin–orbit coupling.", "The remaining notes are on the crystal's structure and ground state.", "The gap in r²SCAN+rVV10 is typically 20 to 30% too narrow, by our tests.", "With spin–orbit coupling a gap in r²SCAN+rVV10 is usually too narrow, so it needn't be nearer the real one than the gap without."], "caution": "Some of these results are doubtful; see the notes after them.", "values": {"electronic_permittivity": 11.0, "refractive_index": 3.32, "principal_refractive_indices": [3.313, 3.315, 3.319], "birefringence": 0.006, "reflectance_below_the_gap": 0.288, "electronic_polarisability_Å3_per_formula_unit": 31.9, "electronic_permittivity_tensor": [[11.0, 0, 0], [0, 11.0, 0], [0, 0, 11.0]], "born_charges_e": [{"site": "Ga", "mean": 1.94, "tensor": [[1.95, -0.01, 0], [-0.01, 1.93, -0.07], [0, 0.08, 1.94]]}, {"site": "Al1", "mean": 1.77, "tensor": [[1.78, 0.06, -0.02], [-0.13, 1.77, -0.09], [-0.02, 0.11, 1.77]]}, {"site": "Al2", "mean": 1.78, "tensor": [[1.76, 0.08, 0.04], [-0.11, 1.8, -0.01], [0.05, 0.02, 1.77]]}, {"site": "Sb1", "mean": -1.78, "tensor": [[-1.84, 0.08, -0.05], [0.07, -1.77, -0.03], [-0.01, -0.08, -1.73]]}, {"site": "Sb2", "mean": -1.85, "tensor": [[-1.87, 0.06, 0.01], [0.08, -1.81, 0.01], [0.02, -0.07, -1.86]]}, {"site": "Sb3", "mean": -1.86, "tensor": [[-1.77, -0.01, 0.02], [0.01, -1.91, 0.02], [-0.03, -0.01, -1.89]]}]}, "structure": {"cell": {"a": 7.518, "b": 13.024, "c": 7.519, "beta": 109.38}, "sites": [["Ga", "4a", 0, 0.0828, 0], ["Al", "4a", -0.0003, 0.2496, 0.5], ["Al", "4a", 0.0005, 0.4165, 1.0003], ["Sb", "4a", 0.1244, 0.0826, 0.3736], ["Sb", "4a", 0.1244, 0.2489, 0.8752], ["Sb", "4a", 0.1266, 0.4166, 0.3756]], "relaxed_in": "r²SCAN+rVV10", "starting_structure": "a calculated one from the Alexandria database"}, "ground_state": {"method": "r²SCAN+rVV10", "program": "dft", "energy_above_hull_meV_per_atom": 3, "magnetic_order": "none"}, "notes_on_the_results": {"notes": ["The field's k-mesh was a little too coarse. So HSE06's response is corrected by two thirds of the change that r²SCAN shows from that mesh to a converged one, since HSE06's electronic permittivity changed by about that share in our tests. Uncorrected, the mean electronic permittivity is 10.79.", "Where the gap without exact exchange is narrow or closed, as it is here, HSE06's electronic permittivity can be far off."]}, "run_times": {"this_property": ["HSE06 single point (12 atoms, 3×3×3 k-mesh): 25 s on 16 vCPUs (AMD EPYC).", "HSE06 DFPT permittivity and Born charges with their ground state, 2 runs (12 atoms): 12 min (3×3×3 k-mesh) and 9.4 h (108 k-points) on 32 vCPUs (AMD EPYC).", "r²SCAN DFPT permittivity and Born charges with their ground state, 2 runs (12 atoms): 99 s (3×3×3 k-mesh) and 5.0 min (108 k-points) on 16 vCPUs (AMD EPYC).", "r²SCAN DFPT permittivity and Born charges with their ground state (12 atoms, 4×4×4 k-mesh, 6×6×6 k-mesh for the density and further k-points of its own for the field's response): 4.2 min on 16 vCPUs (AMD EPYC).", "Together these used 310 vCPU-hours."]}}